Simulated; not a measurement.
{"formula": "Cs3Mo2Br9", "space_group": "P6_3/mmc", "property": "altermagnetism and spin splitting", "method": {"name": "r²SCAN+U+rVV10 (U = 2.7 eV on Mo)", "program": "dft", "known_error": "Its classing of a given order agreed with a second analysis for all 137 antiferromagnets in our tests, so it is as sure as the calculated order and structure."}, "notes": ["These values belong to the calculated collinear order, which may well not be the real one, and another order would have others.", "The remaining notes are on the crystal's structure and ground state.", "r²SCAN+U+rVV10 can choose the wrong magnetic order, or give one to a crystal that really has none."], "caution": "The crystal's structure or ground state is in some doubt; see the notes after the results.", "structure": {"cell": {"a": 7.562, "c": 18.949}, "sites": [["Cs", "2b", 0, 0, 0.25], ["Cs", "4f", "1/3", "2/3", 0.0732], ["Mo", "4f", "1/3", "2/3", 0.6621], ["Br", "6h", 0.5046, 0.0092, 0.25], ["Br", "12k", 0.17, 0.34, 0.5878]], "relaxed_in": "r²SCAN+U+rVV10 (U = 2.7 eV on Mo)", "starting_structure": "a measured one from the Crystallography Open Database"}, "values": {"is_altermagnet": false, "largest_spin_moment_within_a_sphere_μB": 2.23, "best_other_order_less_best_altermagnet_meV_per_magnetic_atom": -2.7}, "ground_state": {"method": "r²SCAN+U+rVV10", "program": "dft", "energy_above_hull_meV_per_atom": 0, "magnetic_order": "antiferromagnetic"}, "notes_on_the_results": {"notes": ["In the calculated order, spins are opposed in all of the Mo–Mo pairs at 3.33 Å. The real crystal's pattern can be another.", "It isn't an altermagnet, since a translation takes one spin's atoms to the other's, which makes the two spins' bands the same at every k-point. Of the orders that were searched, the best altermagnet lies 2.7 meV per Mo higher. That compares the best order of each sort on the structure and k-points of the search's rougher runs, and so leaves out what each gains by relaxing.", "The remaining notes are on the crystal's structure and ground state.", "The gap in r²SCAN+U+rVV10 may be too narrow, but a U on Mo or W can also open a gap in a crystal that is really a metal.", "A U works against bonds between atoms of Mo or W, and favours moments in their place: in our tests with r²SCAN, it removed the pairs of MoO₂'s measured structure, and took the real La₂Mo₂O₇ from 9 to 67 meV per atom above the hull. Here such atoms have moments and lie near enough to bond, so those moments, the structure and any gap may be false, and the crystal may seem more stable than it is."]}}